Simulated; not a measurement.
{"formula": "Ca2SiO4", "space_group": "I4/mmm", "property": "Seebeck coefficient against doping and temperature", "of": {"carriers": "holes"}, "method": {"name": "Boltzmann equation at a constant relaxation time, on HSE06's bands with spin–orbit coupling, as our own script fitted them to its levels and r²SCAN's", "program": "The DFT code and BoltzTraP2 26.3.1"}, "notes": ["BoltzTraP2 interpolated the bands from 172 k-points that symmetry leaves distinct, and misses further points near the edges by about 1 meV.", "Each mass is that of one parabolic band with as many holes and the same conductivity or Seebeck coefficient.", "The values without an axis are for grains of all orientations side by side.", "While one sign of carrier conducts, the coefficient depends on how the relaxation time changes with energy, and not on its length. The second set of values has scattering in proportion to the density of states, which in doped crystals missed measurements by more, nearly always falling short, and sometimes had the wrong sign.", "Doping only moves the Fermi level in the static crystal's bands, which is crude at 10²¹ per cm³. Phonon drag and polarons are left out, and whether the crystal can be so doped or so heated isn't calculated.", "The remaining notes are on the crystal's structure and ground state.", "The gap in r²SCAN is typically 20 to 30% too narrow, by our tests."], "caution": "Some of these results are doubtful; see the notes after them.", "structure": {"cell": {"a": 3.567, "c": 11.637}, "sites": [["Ca", "4e", 0, 0, 0.3538], ["Si", "2a", 0, 0, 0], ["O", "4c", 0, 0.5, 0], ["O", "4e", 0, 0, 0.1553]], "relaxed_in": "r²SCAN", "starting_structure": "a calculated one from the Materials Project"}, "values": {"net_doping_per_cm3": [1e+18, 1e+19, 1e+20, 1e+21], "seebeck_coefficient_microvolt_per_K": {"300 K": [631, 434, 242, 90], "600 K": [728, 530, 334, 153], "900 K": [785, 587, 390, 201]}, "seebeck_coefficient_with_scattering_by_density_of_states_microvolt_per_K": {"300 K": [580, 382, 189, 56], "600 K": [668, 470, 274, 98], "900 K": [721, 523, 325, 137]}, "seebeck_coefficient_by_axis_microvolt_per_K": {"a": {"300 K": [618, 420, 228, 79], "600 K": [712, 514, 318, 141], "900 K": [773, 575, 378, 193]}, "c": {"300 K": [776, 576, 364, 126], "600 K": [797, 598, 397, 189], "900 K": [823, 624, 426, 225]}}, "conductivity_over_relaxation_time_1e18_per_ohm_m_s": {"300 K": [0.023, 0.23, 2.3, 20], "600 K": [0.02, 0.2, 2.0, 18], "900 K": [0.017, 0.17, 1.6, 15]}, "conductivity_over_relaxation_time_by_axis_1e18_per_ohm_m_s": {"a": {"300 K": [0.032, 0.32, 3.1, 23], "600 K": [0.024, 0.24, 2.4, 20], "900 K": [0.019, 0.19, 1.8, 16]}, "c": {"300 K": [0.0058, 0.059, 0.7, 14], "600 K": [0.011, 0.11, 1.2, 14], "900 K": [0.012, 0.12, 1.2, 12]}}, "fermi_level_below_the_valence_band_top_eV": {"300 K": [-0.13, -0.07, -0.01, 0.1], "600 K": [-0.32, -0.2, -0.08, 0.08], "900 K": [-0.53, -0.35, -0.17, 0.03]}, "conductivity_mass_in_electron_masses": {"300 K": [1.2, 1.2, 1.2, 1.4], "600 K": [1.4, 1.4, 1.4, 1.6], "900 K": [1.7, 1.7, 1.7, 1.9]}, "seebeck_mass_in_electron_masses": {"300 K": [2.9, 2.9, 2.9, 3.2], "600 K": [3.1, 3.1, 3.1, 3.1], "900 K": [3.2, 3.2, 3.2, 3.2]}, "highest_power_factor_over_relaxation_time_1e10_W_per_m_K2_s": {"300 K": 18, "600 K": 42, "900 K": 61}, "doping_at_that_power_factor_per_cm3": {"300 K": 5e+20, "600 K": 1e+21, "900 K": 1e+21}, "seebeck_coefficient_at_that_power_factor_microvolt_per_K": {"300 K": 131, "600 K": 153, "900 K": 201}, "gap_of_these_bands_eV": 6.13}, "ground_state": {"method": "r²SCAN", "program": "dft", "energy_above_hull_meV_per_atom": 153, "magnetic_order": "none"}, "notes_on_the_results": {"notes": ["The bands are r²SCAN's, corrected by a fit to HSE06's own levels at 60 k-points. Near the edges the fit misses a point that is left out of it by about 1 meV, on average.", "The bands have a gap of 6.13 eV, against a gap of 4.92 eV in r²SCAN with spin–orbit coupling.", "Within 0.3 eV of their top, the valence bands have maxima at the zone-boundary point k = (0.5, 0.5, 0) (one valley) and at the zone-boundary point k = (0.5, 0.5, 0) (2 valleys, 0.04 eV lower). Here k is in the reciprocal axes of the conventional cell. Valleys with a barrier of under 15 meV between them count as one.", "The highest power factor is sought among the dopings of 10¹⁷ to 10²¹ per cm³ that give the coefficient the carriers' own sign, and leave the Fermi level within 0.5 eV of the gap. At 600 and 900 K it is still rising at one of those limits.", "The remaining notes are on the crystal's structure and ground state.", "The crystal lies 153 meV per atom above another structure of this formula, a measured one (COD 9014595) in space group Pnma."], "on_the_method": {"known_error": "In our only tests with gaps over 1 eV in r²SCAN, on three oxides and TiCoSb, whose gaps reach 2.2 eV, it fell short of all 14 measured coefficients, typically by a third."}}, "run_times": {"this_property": ["r²SCAN+SOC single point with band energies, 2 runs (7 atoms, 147 k-points): 7 s (bands at 60 k-points) and 10 s (bands at 90 k-points) on 16 vCPUs (AMD EPYC).", "r²SCAN+SOC single point with band energies, 3 runs (7 atoms, 147 k-points): from 10 s (bands at 12 k-points) to 14 s (bands at 44 k-points) on 4 vCPUs (AMD EPYC), summing to 34 s.", "Gaussian-process model of a hybrid's correction to the bands, 3 runs: 1 s each on 4 vCPUs (AMD EPYC), summing to 3 s.", "HSE06+SOC single point with band energies, 2 runs (7 atoms, 64 k-points, light settings): 35 s (bands at 20 k-points) and 36 s (bands at 28 k-points) on 16 vCPUs (AMD EPYC).", "BoltzTraP2, band interpolation and Boltzmann transport (7 atoms, 6 bands, 172 irreducible k-points): 5 s on 4 vCPUs (AMD EPYC).", "BoltzTraP2, band interpolation and search for valleys (7 atoms, 6 bands, 172 irreducible k-points): 3 s on 4 vCPUs (AMD EPYC).", "Together these used 26 vCPU-minutes."]}}